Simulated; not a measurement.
{"formula": "CaGa2O4", "space_group": "Pna2_1", "property": "surface energy and band edges", "of": {"face": "(0 1 0)", "termination": "half a plane of Ca, with 2 O at 0.24 Å, O at 1.07 Å, O at 1.26 Å, O at 1.37 Å, 2 Ga at 1.49 Å, O at 1.62 Å, Ga at 1.71 Å, Ga2O4 at 1.97 Å, Ga at 2.23 Å, O at 2.31 Å, 2 Ga at 2.44 Å, O at 2.56 Å, O at 2.68 Å, O at 2.87 Å, 2 O at 3.70 Å and 4 Ca at 3.90 Å beneath it as cut"}, "method": {"name": "r²SCAN on a slab", "program": "dft"}, "notes": ["Those differ slightly, which adds to the error of any difference between the runs, and can by itself fail a check.", "The cut leaves half of one plane on each side, and a face that ends in a whole plane can have very different values.", "The slab is bare and stoichiometric. A learned potential (PET-OMat) chose its cut and starting positions, from which r²SCAN relaxed it, with its middle held.", "The remaining notes are on the crystal's structure and ground state.", "The gap in r²SCAN is typically 20 to 30% too narrow, by our tests."], "caution": "Some of these results are doubtful; see the notes after them.", "structure": {"cell": {"a": 10.329, "b": 7.727, "c": 9.133}, "sites": [["Ca", "4a", 0.1144, 0.0027, 0], ["Ca", "4a", 0.1796, 0.4933, 0.0482], ["Ga", "4a", 0.094, 0.6853, 0.6717], ["Ga", "4a", 0.1166, 0.2838, 0.6729], ["Ga", "4a", 0.129, 0.6917, 0.3448], ["Ga", "4a", 0.1517, 0.2399, 0.3458], ["O", "4a", 0.0314, 0.4764, 0.6081], ["O", "4a", 0.0423, 0.2404, 0.8529], ["O", "4a", 0.047, 0.1729, 0.1944], ["O", "4a", 0.0921, 0.1338, 0.5157], ["O", "4a", 0.1798, 0.6578, 0.8443], ["O", "4a", 0.1974, 0.4706, 0.3193], ["O", "4a", 0.2058, 0.7455, 0.5223], ["O", "4a", 0.2037, 0.7946, 0.1789]], "relaxed_in": "r²SCAN", "starting_structure": "a measured one from the Crystallography Open Database", "slab": {"atoms": 168, "thickness_A": 23.2, "surface_cell": {"a": 9.13, "b": 10.33, "gamma": 90.0}}}, "values": {"surface_energy_J_per_m2": null, "ionisation_energy_eV": null, "electron_affinity_eV": null}, "ground_state": {"method": "r²SCAN", "program": "dft", "energy_above_hull_meV_per_atom": 0, "magnetic_order": "none"}, "notes_on_the_results": {"notes": ["More than 3.5 Å below the face, neighbouring atoms move 0.9 Å against each other as the slab relaxes, so it may no longer be a piece of this crystal. So its figures are unreliable, and none is given as a value.", "The cut breaks 10.6 Ca–O (2.26 to 2.65 Å) and 4.2 Ga–O (1.83 to 1.86 Å) bonds per nm², besides 2.1 Ca–O (3.00 Å) contacts, for the two new faces together."], "on_the_method": {"known_error": "None applies, since it gives no value."}}, "run_times": {"this_property": ["The learned potential PET-OMat, first guess at the structure, which DFT may not use (56 atoms): 13 s on 4 vCPUs (Intel Xeon).", "The learned potential PET-OMat, screening and relaxations of candidate slabs, 5 runs: from 1.8 min (at most 128 atoms, 1 face) to 8.8 min (at most 128 atoms, 6 faces) on 16 vCPUs, summing to 27 min.", "r²SCAN relaxation in a fixed cell, 10 runs (cell with vacuum): from 24 s (56 atoms, 6 k-points, 5 steps) to 3.4 min (168 atoms, 4 k-points, 9 steps) on 16 vCPUs (AMD EPYC), summing to 18 min.", "r²SCAN single point, 20 runs: from 18 s (56 atoms, 24 k-points) to 13 min (168 atoms, 42 k-points, cell with vacuum) on 16 vCPUs (AMD EPYC), summing to 45 min.", "r²SCAN single point, 2 runs (56 atoms): 40 s (4 k-points, cell with vacuum) and 41 s (18 k-points) on 4 vCPUs (AMD EPYC).", "r²SCAN single point with band energies, 5 runs (cell with vacuum): from 3.3 min (112 atoms, 9 k-points, bands at 17 k-points) to 6.3 min (168 atoms, 6 k-points, bands at 12 k-points) on 16 vCPUs (AMD EPYC), summing to 24 min.", "r²SCAN single point with band energies, 2 runs (56 atoms, bands at 1 k-point): 31 s (8 k-points) and 41 s (12 k-points) on 4 vCPUs (AMD EPYC).", "HSE06 single point (56 atoms, 8 k-points): 54 s on 32 vCPUs (Intel Xeon).", "HSE06 single point, 2 runs (56 atoms, 4 k-points, cell with vacuum): 19 to 20 min each on 16 vCPUs (AMD EPYC).", "HSE06 single point (112 atoms, 2 k-points, cell with vacuum): 1.9 h on 32 vCPUs (AMD EPYC).", "Together these used 103 vCPU-hours.", "These runs were for 7 cuts of its faces together."]}}